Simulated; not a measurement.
{"material": "amorphous Si₄₂N₃₉H₁₉ at 2.081 g/cm³", "family": "covalent amorphous films", "design": {"base": "Si", "second": "N", "second_percent": 39, "third": "H", "third_percent": 19, "fourth": null, "fourth_percent": 0, "packing": 77}, "nominal_atomic_percent": {"H": 19.0, "N": 39.0, "Si": 42.0}, "method": "One cell of this glass, which learned potentials quenched from the melt and DFT then relaxed. One cell's values scatter about the glass's. Springs hindered gas molecules from forming while it was hot, and where there is Si they also hinder any O from bonding to C or H. The density is an input. So fast a quench leaves far more dangling bonds than a real film has, and the composition may really crystallise or unmix. VASP then calculated the cells in r²SCAN+rVV10 at one k-point, without spin. A cell counts as relaxed if no force is over 0.15 eV/Å. A learned potential proposes how the ions follow a strain or a field, and directions in which it slides are pinned. That can leave one cell's modulus a fifth too high. The moduli are Voigt's averages, an upper bound. Neighbours are counted within 0.4 Å of the sum of their covalent radii but not across four-membered rings, and their means are over the atoms other than hydrogen. The mean bond length averages each kind of bond's median, and leaves out bonds to hydrogen. The formation energy is from the elements' crystals and molecules, whose runs had their own cutoff and k-meshes, with no correction. The electrons' responses are plain r²SCAN's. The spectrum is of independent electrons on a finer mesh, with the empty bands raised by HSE06's shift. The index is at 633 nm, from ε∞ in a finite field, with that spectrum's dispersion. A defect's absorption can pull a cell's index below √ε∞.", "check_against_measurements": {"summary": "Against measurements on deposited films, at their measured densities, this method's mean error, and its root-mean-square error in a change, were: Young's modulus 15% high and 31% (9 cases, and 4 with no value); index 31% high and 76% (10 cases, and 7 with no value); dielectric constant κ 4% low and 23% (13 cases, and 1 with no value). Over amorphous materials of all sorts, they were 1% high and 2% for 50 bond lengths, and 1% high and 13% for 53 coordination numbers. The index did no better than predicting no change. No formation energy or thermal conductivity was compared.", "properties": {"Young's modulus": {"bar": "missed, with an error in a change of 31%, against a bar of 22% and 143% for predicting no change", "least_change_taken_as_resolved": "37%"}, "dielectric constant κ": {"bar": "missed, with an error in a change of 23%, against a bar of 15% and 40% for predicting no change", "least_change_taken_as_resolved": "27%"}, "mean bond length": {"bar": "missed, with an error in a change of 2.7% among films, against a bar of 2% and 22% for predicting no change", "least_change_taken_as_resolved": "4%"}, "mean coordination number": {"bar": "missed, with an error in a change of 13% (15% among films), against a bar of 10% and 69% for predicting no change", "least_change_taken_as_resolved": "17%"}}, "failed": {"refractive index": "an error in a change of 76%, against a bar of 3.5% and 18% for predicting no change"}}, "atoms_in_the_cell": {"H": 22, "N": 46, "Si": 49}, "density_g_per_cm3": 2.081, "youngs_modulus_gpa": 110.846, "mean_coordination": 3.453, "mean_bond_length_angstrom": 1.813, "formation_energy_ev_per_atom": -0.691, "pressure_gpa": -4.379, "bulk_modulus_gpa": 63.279, "shear_modulus_gpa": 45.878, "failures": [], "structure_from_the_learned_potential": {"cubic_cell_side_angstrom": 11.769, "positions_angstrom": {"H": [[9.645, 10.284, 10.135], [8.208, 1.19, 9.364], [3.311, 2.87, 2.87], [10.535, 1.46, 8.914], [10.14, 9.207, 3.532], [3.313, 3.861, 9.629], [9.849, 1.794, 2.537], [11.321, 2.804, 6.809], [11.125, 8.004, 6.802], [7.288, 3.923, 10.636], [4.232, 0.394, 4.182], [2.334, 2.778, 6.861], [6.965, 0.102, 0.914], [11.662, 5.546, 5.119], [4.14, 0.813, 9.956], [6.49, 9.988, 10.714], [11.038, 3.414, 11.501], [0.134, 0.205, 8.072], [6.465, 6.578, 2.892], [5.44, 5.536, 1.264], [6.19, 10.875, 8.035], [2.087, 5.989, 6.548]], "N": [[6.116, 8.462, 1.07], [9.238, 6.058, 3.985], [8.465, 6.815, 1.382], [0.457, 5.816, 0.037], [4.659, 8.182, 10.519], [10.338, 3.418, 4.541], [3.484, 5.901, 11.39], [9.332, 5.556, 6.399], [6.315, 11.242, 3.38], [1.412, 10.232, 6.617], [4.776, 8.806, 3.443], [8.987, 3.573, 8.626], [4.113, 7.574, 5.883], [3.84, 6.267, 8.524], [9.103, 8.323, 8.473], [4.375, 4.833, 6.057], [4.6, 10.872, 1.432], [10.269, 10.432, 6.888], [3.26, 8.399, 1.241], [10.455, 7.963, 11.068], [8.844, 8.322, 5.663], [7.726, 5.718, 8.661], [7.742, 1.97, 4.175], [3.99, 11.3, 6.709], [11.035, 0.78, 5.129], [5.574, 3.966, 4.093], [3.084, 8.826, 8.312], [6.717, 6.488, 5.648], [2.069, 8.874, 3.895], [7.582, 7.624, 10.587], [7.168, 3.752, 6.43], [6.102, 9.585, 5.734], [0.024, 9.381, 8.944], [1.719, 8.141, 10.759], [6.036, 7.972, 8.054], [5.619, 1.983, 2.08], [0.539, 7.81, 1.595], [8.69, 11.065, 4.78], [9.424, 5.388, 11.003], [1.679, 10.519, 1.544], [10.671, 5.12, 1.849], [8.907, 1.4, 6.804], [2.213, 10.923, 9.186], [7.55, 8.832, 3.384], [6.445, 0.685, 5.896], [8.143, 3.913, 2.598]], "Si": [[11.665, 11.496, 3.861], [1.769, 8.891, 2.145], [3.278, 7.681, 11.455], [1.629, 10.325, 4.86], [7.621, 7.434, 8.843], [3.071, 11.206, 0.748], [6.256, 8.598, 11.147], [3.496, 7.872, 4.224], [8.342, 4.65, 7.438], [5.709, 11.066, 6.664], [6.631, 3.057, 3.089], [8.894, 9.371, 4.286], [2.911, 0.113, 10.405], [0.497, 6.038, 1.848], [2.243, 2.42, 5.408], [7.177, 7.649, 2.18], [11.546, 2.412, 5.394], [2.201, 1.68, 0.46], [7.478, 2.087, 6.058], [10.817, 4.817, 0.104], [3.542, 5.287, 9.839], [3.531, 6.138, 6.744], [5.868, 0.215, 1.891], [8.968, 7.009, 11.489], [1.692, 9.217, 9.429], [6.143, 9.619, 4.015], [8.356, 4.612, 9.885], [5.807, 7.927, 6.295], [3.194, 0.234, 5.214], [10.226, 9.005, 9.69], [2.778, 5.752, 3.093], [4.042, 2.733, 1.551], [4.455, 7.923, 8.834], [0.287, 7.528, 11.626], [9.196, 1.868, 8.485], [9.057, 5.488, 2.389], [6.029, 4.819, 5.572], [9.851, 8.722, 6.963], [9.722, 0.029, 5.986], [10.27, 5.078, 5.017], [9.2, 2.768, 3.42], [4.024, 5.108, 1.168], [7.323, 0.258, 4.45], [0.042, 10.583, 7.639], [3.772, 4.07, 4.528], [8.432, 6.683, 5.377], [4.707, 9.149, 1.773], [2.849, 10.4, 7.597], [1.131, 0.354, 2.099]]}}, "structure_relaxed_by_dft": {"cubic_cell_side_angstrom": 11.769, "positions_angstrom": {"H": [[9.618, 10.306, 10.159], [8.221, 1.17, 9.377], [3.373, 2.842, 2.774], [10.564, 1.501, 8.914], [10.179, 9.195, 3.546], [3.357, 3.835, 9.661], [9.851, 1.776, 2.512], [11.366, 2.887, 6.805], [11.147, 7.985, 6.815], [7.217, 3.976, 10.661], [4.33, 0.469, 4.256], [2.364, 2.767, 6.881], [6.821, 0.006, 0.851], [11.677, 5.568, 5.135], [4.553, 0.105, 9.917], [6.48, 10.006, 10.65], [10.97, 3.37, 11.501], [0.113, 0.26, 8.079], [6.421, 6.606, 2.864], [5.452, 5.682, 1.244], [6.306, 10.866, 8.056], [2.065, 5.986, 6.56]], "N": [[6.097, 8.561, 1.082], [9.243, 6.06, 3.993], [8.443, 6.845, 1.39], [0.43, 5.795, 0.02], [4.661, 8.166, 10.534], [10.36, 3.427, 4.534], [3.47, 5.91, 11.401], [9.33, 5.547, 6.396], [6.327, 11.244, 3.374], [1.444, 10.286, 6.619], [4.788, 8.793, 3.452], [8.935, 3.573, 8.652], [4.122, 7.554, 5.889], [3.85, 6.259, 8.531], [9.118, 8.341, 8.48], [4.365, 4.816, 6.062], [4.435, 10.932, 1.559], [10.3, 10.424, 6.885], [3.237, 8.39, 1.272], [10.45, 7.956, 11.059], [8.852, 8.324, 5.671], [7.738, 5.746, 8.664], [7.767, 1.979, 4.188], [4.044, 11.317, 6.757], [11.038, 0.787, 5.147], [5.573, 3.975, 4.092], [3.094, 8.836, 8.326], [6.718, 6.486, 5.665], [2.079, 8.867, 3.916], [7.57, 7.648, 10.603], [7.164, 3.753, 6.438], [6.099, 9.588, 5.746], [0.027, 9.419, 8.961], [1.713, 8.143, 10.76], [6.037, 7.971, 8.063], [5.671, 1.988, 2.099], [0.549, 7.759, 1.595], [8.687, 11.052, 4.801], [9.393, 5.399, 11.011], [1.533, 10.495, 1.584], [10.651, 5.129, 1.835], [8.924, 1.411, 6.818], [2.214, 10.952, 9.184], [7.555, 8.832, 3.402], [6.471, 0.687, 5.903], [8.149, 3.929, 2.622]], "Si": [[0.089, 11.659, 3.813], [1.728, 8.907, 2.155], [3.268, 7.696, 11.481], [1.663, 10.36, 4.842], [7.628, 7.464, 8.856], [2.867, 11.355, 0.858], [6.238, 8.639, 11.151], [3.501, 7.875, 4.226], [8.335, 4.659, 7.447], [5.752, 11.07, 6.706], [6.639, 3.055, 3.1], [8.922, 9.372, 4.279], [3.141, 0.018, 10.411], [0.497, 6.005, 1.824], [2.247, 2.373, 5.428], [7.141, 7.695, 2.175], [11.564, 2.408, 5.399], [2.362, 1.757, 0.202], [7.502, 2.084, 6.063], [10.793, 4.788, 0.092], [3.544, 5.279, 9.853], [3.521, 6.126, 6.754], [5.791, 0.211, 1.893], [8.96, 7.03, 11.497], [1.704, 9.264, 9.455], [6.144, 9.628, 4.025], [8.313, 4.629, 9.902], [5.806, 7.933, 6.305], [3.262, 0.207, 5.237], [10.234, 9.042, 9.705], [2.804, 5.747, 3.069], [4.1, 2.711, 1.423], [4.448, 7.928, 8.843], [0.286, 7.517, 11.625], [9.201, 1.869, 8.502], [9.049, 5.507, 2.392], [6.017, 4.815, 5.582], [9.874, 8.72, 6.966], [9.744, 0.022, 5.981], [10.283, 5.083, 5.02], [9.231, 2.769, 3.404], [4.081, 5.102, 1.153], [7.336, 0.257, 4.444], [0.076, 10.63, 7.648], [3.763, 4.043, 4.514], [8.43, 6.688, 5.383], [4.642, 9.215, 1.788], [2.87, 10.429, 7.627], [0.112, 11.712, 1.561]]}}, "run_times": ["melt and quenches on learned NEPs in LAMMPS, and an anneal on PET-MAD-S 1.6, 6 runs (114 to 117 atoms): 3,405 to 7,269 s each on 4 vCPUs (AMD EPYC, Intel Xeon).", "r²SCAN+rVV10 relaxation in VASP, 6 runs (114 to 117 atoms): 596 to 3,532 s each on 16 vCPUs (AMD EPYC, Intel Xeon).", "r²SCAN response to a field in VASP, 4 runs (114 to 117 atoms): 927 to 1,803 s each on 16 vCPUs (AMD EPYC, Intel Xeon).", "r²SCAN response to a field in VASP (again, by damped steps, as the Born charges had missed their sum rule), 4 runs (114 to 117 atoms): 2,874 to 10,076 s each on 16 vCPUs (AMD EPYC).", "r²SCAN+rVV10 force constants in VASP, 4 runs (114 to 117 atoms): 700 to 1,203 s each on 16 vCPUs (AMD EPYC, Intel Xeon).", "r²SCAN+rVV10 elastic constants in VASP, 6 runs (114 to 117 atoms): 1,250 to 2,922 s each on 16 vCPUs (AMD EPYC, Intel Xeon).", "HSE06 levels in VASP, 4 runs (114 to 117 atoms): 100 to 144 s each on 16 vCPUs (AMD EPYC, Intel Xeon).", "r²SCAN optical spectrum in VASP, 4 runs (114 to 117 atoms): 368 to 759 s each on 16 vCPUs (AMD EPYC, Intel Xeon)."]}